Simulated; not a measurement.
{"formula": "Hf4AgAu", "space_group": "P4/mmm", "property": "plasma frequency and Fermi velocity", "method": {"name": "r²SCAN", "program": "The DFT code and BoltzTraP2 26.3.1", "known_error": "In our tests on 28 metals, its plasma frequencies missed the measured ones by 13% in the median and were mostly too high, most of all in the magnets Fe and FeSn, at 1.7 and 2.6 times the measured."}, "notes": ["BoltzTraP2 interpolated the bands from 408 irreducible k-points. The sums over the Fermi surface are at 300 K, without spin–orbit coupling. The plasma frequency is Drude's, unscreened. All electrons are taken to have one mean free path λ, which isn't calculated. Correlations that make electrons heavier are left out."], "values": {"plasma_frequency_eV": 3.67, "rms_fermi_velocity_1e5_m_per_s": 5.75, "resistivity_times_mean_free_path_1e-16_ohm_m2": 22.0, "lowest_plasma_frequency_eV": 3.17, "highest_plasma_frequency_eV": 3.89, "resistivity_times_mean_free_path_along_best_axis_1e-16_ohm_m2": 19.1, "resistivity_times_mean_free_path_along_worst_axis_1e-16_ohm_m2": 31.1}, "structure": {"cell": {"a": 3.218, "c": 11.811}, "sites": [["Hf", "2g", 0, 0, 0.3389], ["Hf", "2h", 0.5, 0.5, 0.1654], ["Ag", "1a", 0, 0, 0], ["Au", "1d", 0.5, 0.5, 0.5]], "relaxed_in": "r²SCAN", "starting_structure": "a calculated one from the Alexandria database"}, "ground_state": {"method": "r²SCAN", "program": "dft", "energy_above_hull_meV_per_atom": 0, "magnetic_order": "none"}, "notes_on_the_results": {"notes": ["The plasma frequency is 3.89 eV in the ab plane and 3.17 along c, with a root mean square of 3.67. On their own k-mesh, these sums have 0.32 states per eV and atom at the Fermi level.", "The resistivity times λ is 19.1 × 10⁻¹⁶ Ω m² in the ab plane and 31.1 along c, with a harmonic mean of 22.0."]}, "run_times": {"this_property": ["r²SCAN single point with band energies, 2 runs (6 atoms, 392 k-points): 20 s (bands at 72 k-points) and 29 s (bands at 168 k-points) on 4 vCPUs (AMD EPYC).", "r²SCAN single point with band energies, 3 runs (6 atoms, 392 k-points): from 12 s (bands at 408 k-points) to 18 s (bands at 320 k-points) on 16 vCPUs (AMD EPYC), summing to 42 s.", "BoltzTraP2, band interpolation and Boltzmann transport, 3 runs (6 atoms): from 4 s (4 bands, 72 irreducible k-points) to 5 s (4 bands, 408 irreducible k-points) on 4 vCPUs (Intel Xeon), summing to 14 s.", "Together these used 15 vCPU-minutes."]}}